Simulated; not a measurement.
{"film": "amorphous InGaZnO₄", "defect": "an added H₂ molecule", "series": "H₂ molecules in amorphous InGaZnO₄, from site to site", "method": "Plane-wave PAW DFT in our DFT code, at the one k-point (¼, ¼, ¼) and at the film's own fixed lattice. r²SCAN found the structures, with the middle of a smooth cutoff at 330 eV in the searches and then at 540 eV. HSE06, DD-PBE0 and HISS are single points at those structures, at 510 eV. DD-PBE0 has 1/ε∞ = 0.276 of exact exchange, by the film's calculated ε∞, and HISS is a double range-separated hybrid. An even number of electrons was relaxed without spin, and then tested for a lower magnetic state in r²SCAN, but in the hybrids only at saddles with a narrow gap. \"HSE06, relaxed\" is no single point, but has each structure converged again in HSE06. At each charge DFT relaxed starting structures about the site, and for a full shell that stayed there a learned potential proposed more. The lowest form at the site was taken, which needn't be the lowest in the cell. Where hops were searched, it then settled, step by step, into any lower minimum that it reaches with its electrons kept, either over less than 0.2 eV or, if that minimum is no hop away, by a way no higher than its lowest hop. Values are for the settled form unless they say otherwise. Only intact H₂ was searched, and a split pair may lie lower. Its turning is treated as a harmonic vibration, which is crude in a wide void. A formation energy has the Fermi level at the conduction edge, counts O from ½O₂ and H from ½H₂ at rest, and has Kumagai and Oba's correction for a charge's images. A level (q/q′) is the Fermi level at which those charges tie. Levels are counted from the same method's conduction edge in the perfect cell, with its atoms at rest, so a negative one is in the gap and a positive one in the band. That edge is at Γ, from a 2×2×2 mesh. Electrons that spread over more than a quarter of the atoms are the band's, and give no value. Atoms' shares and charges, lengths and harmonic wavenumbers are r²SCAN's. A free energy adds the ideal gas and three modes for each atom that comes or goes, and no other change in the film's vibrations or edges. To see whether the glass itself had relaxed, each full shell's form was undone, with any missing O put back in the best of up to 25 holes. A form one hop away wasn't, and may include such a gain. It's the end of one of the lowest few hops, and others may end lower. In, Ga and Zn count as bonded to O within 2.65, 2.35 and 2.5 Å, and to H within 2.45, 2.2 and 2.25. A bond to O is broken or made if it passes that by 0.15 Å on both sides. Coordinates are in Å from the O, the vacant site, the H or the middle of two H.", "film's_making": "The film is modelled by 8 cubic, periodic and stoichiometric cells of 168 atoms, with no surface and no hydrogen of their own. A learned potential cooled each from a melt, at 10 K/ps from 1,900 to 700 K, at no pressure. r²SCAN relaxed the cells to zero pressure, though a cube keeps a shear stress of about 1 GPa, and aged them: it put a vacancy (neutral, and +2) or a proton at each O, or a hydride beside each metal atom, relaxed, undid that and relaxed again, and kept any form that was over 0.04 eV lower with no O–O or metal–metal bond. A wider search can still find lower ones. A sputtered or ALD film isn't made so, and its structure may differ.", "known_errors": "At 34 sites r²SCAN's search was repeated with twice the effort and another seed. Of their 60 forms, 49 kept their energy within 0.05 eV. Seven came out lower, by up to 0.4 eV (about 30% of r²SCAN's gap), and four higher, by up to 0.75. Forms in five compositions were relaxed again in cells eight times as large, in r²SCAN at the lower cutoff and with no new search. Some bare vacancies then gave their electrons to the band, and fell by 0.4 to 1.5 eV (30% of r²SCAN's gap or more), so the small cell can hold forms that a film wouldn't. They were all three neutral ones whose filled level lay within 0.3 eV of the conduction edge, three of 13 from there to 0.7, and seven of nine at +1 within 0.6, but none of 13 deeper forms. With electrons kept at the defect, 39 levels moved by 0.05 eV (root mean square; 4% of that gap), and 81 formation energies by 0.06, but 20 others, in which more than five atoms move over 0.5 Å, by 0.18 (15%). At the same structures, 16 r²SCAN levels differed in VASP by 0.04 eV, and 40 formation energies by 0.07 (root mean squares; 3 and 5% of the gap). From each method's conduction edge, 29 levels lay on average 0.57 eV higher in r²SCAN than in the RPA with G₀W₀'s edge, and 0.40 higher in HSE06 (19 and 14% of G₀W₀'s gap). DD-PBE0's and HISS's differed from the RPA's by 2 and 5% of it (root mean squares), though their gaps are 17% wider.", "lab_check": "We found no measured energy of H₂ in such a film, so that is unchecked. In crystalline ZnO, r²SCAN's harmonic H–H stretch was 1.4% under the one that measured lines imply.", "cell": {"atoms": "In24 Ga24 Zn24 O96", "side_Å": 12.85, "film's_density_g/cm³": 5.84}, "site": "cell 7, site 95, an O that was chosen beside its cell's widest void", "cell's_gap_eV": {"r²SCAN": 1.25, "HSE06": 2.35, "DD-PBE0": 3.3, "HISS": 3.25, "HSE06, relaxed": 2.42}, "charges": [{"charge": "0", "starting_structures": "33, of which 1 went to another place or bonding", "hydrogen_is": "H₂", "hydrogen": [{"nearest_O_Å": 2.45, "other_H_Å": 0.75, "Bader_charge_e": -0.04}, {"nearest_O_Å": 2.497, "other_H_Å": 0.75, "Bader_charge_e": 0.01}], "from_the_chosen_site_Å": 2.68, "film's_change": {"furthest_move": "Ga by 0.05 Å"}, "atoms_within_3.5_Å_xyz": "H 0.34 -0.12 -0.11; H -0.34 0.12 0.11; Ga 0.08 -1.90 1.50; O 1.43 -2.30 0.16; O 2.36 1.28 -0.46; O -1.23 2.43 -0.25; O -1.41 -0.95 2.18; Zn 2.24 0.72 1.56; In 1.01 1.17 -2.36; O -2.87 -0.11 -0.12; Ga -2.25 1.30 -1.28; O 1.25 -0.76 2.50; O -1.06 0.84 -2.61; O 1.13 -0.99 -2.65; In 0.27 -2.63 -1.52; O -1.12 -2.87 0.24; O 0.86 1.88 2.31; Ga -2.50 -1.88 -0.42; O -1.72 -1.99 -2.18; In -0.26 0.40 3.46", "H's_wavenumbers_cm⁻¹": [4267, 640, 529, 412, 357, 324], "formation_energy_eV": {"r²SCAN": 0.15, "HSE06": 0.26, "DD-PBE0": 0.24, "HISS": 0.19, "HSE06, relaxed": 0.27}, "a_lower_form_one_hop_away": {"hop": "from H₂ to one H on metal and a hydroxyl", "barrier_in_r²SCAN_eV": 0.42, "formation_energy_eV": {"r²SCAN": 0.03, "HSE06": -0.06, "DD-PBE0": -0.11, "HISS": -0.24, "HSE06, relaxed": -0.05}}, "to_add_for_a_free_energy_eV": {"for its H, against 0.05 bar of H₂": {"100 °C": 0.61, "250 °C": 0.82, "400 °C": 1.03}}}], "note_on_the_runs": "A run of rough relaxations has up to four, with the time of all and the steps of the longest.", "run_times": ["rough r²SCAN relaxations of a search, in our DFT code, 11 runs (168 to 170 atoms): 42 to 649 s each on 8 vCPUs (AMD EPYC).", "relaxations with a learned potential, and not DFT (170 atoms): 7 s on one shared H100.", "r²SCAN relaxation and single point, in our DFT code (170 atoms): 206 s on 8 vCPUs (AMD EPYC).", "single points in HSE06, DD-PBE0, HISS, with the search for lower states, in our DFT code, 2 runs (168 to 170 atoms): 38 to 52 s each on one H200.", "HSE06 relaxation and single point, in our DFT code, 2 runs (168 to 170 atoms): 23 to 26 s each on one H200.", "r²SCAN force constants by finite differences, in our DFT code (170 atoms): 345 s on 8 vCPUs (AMD EPYC).", "the molecule H₂ in each method, in our DFT code (2 atoms): 114 s on 8 vCPUs (AMD EPYC).", "r²SCAN relaxation and single point, in our DFT code (168 atoms): 13 s on one H200.", "single points in r²SCAN, HSE06, DD-PBE0, HISS, with the search for lower states, in our DFT code (168 atoms): 134 s on one H200.", "single points in HSE06, with the search for lower states, in our DFT code (168 atoms): 43 s on one H200."]}